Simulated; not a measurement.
{"formula": "Rh2Pt4Sb", "space_group": "C2/m", "property": "Mössbauer parameters", "of": {"nucleus": "121Sb"}, "method": {"name": "r²SCAN", "program": "dft", "known_error": "In our tests its isomer shifts missed 16 measured ones by 0.5 mm/s on average, and its quadrupole couplings missed 83 measured ones of various elements, three of them Sb's, by 10% in the median."}, "notes": ["The parameters are for atoms at rest. Velocities are for the γ ray of 37.13 keV. The coupling is eQVzz, for the ground level's tabulated quadrupole moment Q of −543 mb (Stone, IAEA, INDC(NDS)-0833, 2021).", "The isomer shift is against InSb, from the density at the nucleus by a straight line that is fitted to the measured shifts of 16 sites. In our tests that line put InSb itself at +0.47 mm/s, and not at zero. How well it ranks similar crystals hasn't been tested.", "Spin–orbit coupling is left out, which can move the gradients at and beside Pt and Sb. In our tests it moved some heavy elements' by next to nothing, and Bi's in Bi₂Se₃ by over half."], "structure": {"cell": {"a": 8.646, "b": 3.974, "c": 6.391, "beta": 99.61}, "sites": [["Rh", "4i", 0.2893, 0, 0.8648], ["Pt", "4i", 0.1452, 0, 0.4254], ["Pt", "4i", 0.4285, 0, 0.2921], ["Sb", "2a", 0, 0, 0]], "relaxed_in": "r²SCAN", "starting_structure": "a calculated one from the Alexandria database"}, "values": {"sites": {"Sb": {"isomer_shift_mm_per_s": 2.87, "quadrupole_coupling_mm_per_s": -4.15, "Vzz_1e21_V_per_m2": 9.47, "asymmetry": 0.73, "Vzz_axis": "along c"}}}, "ground_state": {"method": "r²SCAN", "program": "dft", "energy_above_hull_meV_per_atom": 45, "magnetic_order": "none"}, "notes_on_the_results": {"notes": ["By Löwdin's projections, Sb's valence shell holds 1.50 s and 3.19 p electrons, of which the p orbital along the axis of Vzz holds 1.04 electrons, and the two across it 1.08 each on average. These counts move charge from anions to cations, so they compare only between sites with like neighbours, and to about 0.03 electron. In our tests an imbalance of under 0.2 electron followed the gradient poorly. In a few test crystals an s electron was worth about −19 mm/s of shift, and a p electron +1."]}, "run_times": {"this_property": ["r²SCAN single point with electric field gradients, 2 runs (7 atoms): 18 s (1,728 k-points) and 38 s (3,750 k-points) on 16 vCPUs (AMD EPYC).", "r²SCAN single point (7 atoms, 784 k-points): 45 s on 4 vCPUs (AMD EPYC).", "Together these used 18 vCPU-minutes."]}}